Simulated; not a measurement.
{"formula": "Rb2NaInCl6", "space_group": "P2_1/c", "property": "Bader charges", "method": {"name": "r²SCAN+rVV10, with Bader's analysis of the density", "program": "our DFT code", "known_error": "In our tests on over 100 crystals, our DFT code's and VASP's mean charges of an element differed by 0.01 e in the median, and by about 0.3 e at most, in perchlorates, where our DFT code's match a calculation with all the electrons."}, "notes": ["A Bader charge is not an oxidation state: in a salt it's usually smaller, and in an alloy it also counts how the atoms share the space.", "Our own script averages the atoms' charges, and gives any maximum of the density on a bond between two like atoms of a non-metal or metalloid to those atoms.", "The remaining notes are on the crystal's structure and ground state.", "The gap of a halide in r²SCAN+rVV10 is typically 25 to 35% too narrow, by our tests."], "caution": "The crystal's structure or ground state is in some doubt; see the notes after the results.", "structure": {"cell": {"a": 7.26, "b": 7.301, "c": 12.671, "beta": 125.03}, "sites": [["Rb", "4e", 0.2589, 0.0388, 0.75], ["Na", "2a", 0, 0, 0], ["In", "2d", 0.5, 0, 0.5], ["Cl", "4e", 0.2084, 0.0006, 0.2598], ["Cl", "4e", 0.2498, 0.7026, 0.0277], ["Cl", "4e", 0.3232, 0.2209, 0.0243]], "relaxed_in": "r²SCAN+rVV10", "starting_structure": "a calculated one from the Alexandria database"}, "values": {"mean_charges_e": {"Rb": 0.88, "Na": 0.88, "In": 1.76, "Cl": -0.73}, "mean_basin_volumes_Å3": {"Rb": 28.3, "Na": 8.7, "In": 13.3, "Cl": 32.7}}, "ground_state": {"method": "r²SCAN+rVV10", "program": "our DFT code", "energy_above_hull_meV_per_atom": 0, "magnetic_order": "none"}, "notes_on_the_results": {"notes": ["The remaining notes are on the crystal's structure and ground state.", "Learned potentials relaxed some other structures of this formula and put them higher, and DFT didn't calculate them, so one may still be lower."]}, "run_times": {"this_property": ["Our DFT code, r²SCAN+rVV10 single point with Bader charges (20 atoms, 72 k-points): 16 s on 16 vCPUs (AMD EPYC)."]}}